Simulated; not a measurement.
{"formula": "Zr5Au4Al", "space_group": "P4/mmm", "property": "relaxed structure and formation energy", "method": {"name": "r²SCAN", "program": "dft", "known_error": "On alloys and other crystals with few anions or none in our tests, it missed measured formation enthalpies by 0.05 eV per atom and volumes by 1.5% on average. Its competing phases and elements may have used any of our builds. Put on one zero, their energies agreed within 0.13 meV per atom in nine of ten, but about one magnetic run in fifty ended in another state."}, "notes": ["A learned potential took the relaxation's first steps, and DFT finished it. No distortion of lower symmetry was looked for, except any that an order of spins or orbitals brings, so the crystal may be unstable against one.", "The hull is built from a list of measured and predicted phases of these elements, in the same method. Most of those were relaxed by a learned potential and then loosely by DFT, which in a few left the potential's cell as it was.", "In our tests the cohesive energies of 22 transition metals missed by 0.4 eV per atom on average, and a compound carries its elements' errors in proportion.", "The states at the Fermi level are averaged over about 0.1 eV.", "A label such as Zr1 counts that element's sites, in the structure's order.", "The formation energy is relative to ω-Zr (lower in r²SCAN than its usual form), fcc Au and fcc Al.", "Our list of phases has no other structure of this formula, so none was compared."], "caution": "Some of these results are doubtful; see the notes after them.", "values": {"formation_energy_eV_per_atom": -0.523, "energy_above_hull_meV_per_atom": 71, "cohesive_energy_eV_per_atom": 5.1, "band_gap_eV": 0.0, "states_at_fermi_level_per_eV_per_atom": 0.91, "unenhanced_sommerfeld_coefficient_mJ_per_K2_per_mol_of_atoms": 2.15, "density_g_per_cm3": 10.84, "volume_Å3_per_atom": 19.46, "magnetic_order": "antiferromagnetic", "kind_of_order_is_decided_in_this_method": false, "net_moment_μB_per_formula_unit": 0.0, "dimensions_of_bonding": 3, "is_polar": false, "nearest_neighbours_Å": {"Zr–Al": 2.98, "Zr–Au": 2.98}, "neighbours": {"Zr1": "8 Au at 2.99 Å and 4 Zr at 3.08 Å [cuboctahedron]", "Zr2": "8 Au (4 at 2.98 and 4 at 3.00 Å) and 4 Zr at 3.08 Å [cuboctahedron]", "Zr3": "4 Al at 2.98 Å, 4 Au at 3.01 Å and 4 Zr at 3.08 Å [cuboctahedron]", "Au1": "8 Zr (4 at 2.99 and 4 at 3.00 Å) and 4 Au at 3.08 Å [cuboctahedron]", "Au2": "8 Zr (4 at 2.98 and 4 at 3.01 Å) and 4 Au at 3.08 Å [cuboctahedron]", "Al": "8 Zr at 2.98 Å and 4 Al at 3.08 Å [cuboctahedron]"}, "lowest_mixture_of_other_formulas": [{"formula": "ZrAu", "space_group": "P4/nmm", "share_of_atoms": 0.714, "formation_energy_eV_per_atom": -0.599, "structure_is_by_analogy": true}, {"formula": "Zr4AuAl2", "space_group": "Cmmm", "share_of_atoms": 0.2, "formation_energy_eV_per_atom": -0.539, "structure_is_from": "our own calculations"}, {"formula": "Zr2AuAl3", "space_group": "R-3m", "share_of_atoms": 0.086, "formation_energy_eV_per_atom": -0.683, "structure_is_by_analogy": true}], "energy_above_that_mixture_meV_per_atom": 71}, "structure": {"cell": {"a": 3.08, "c": 20.521}, "sites": [["Zr", "1a", 0, 0, 0], ["Zr", "2g", 0, 0, 0.2004], ["Zr", "2g", 0, 0, 0.4009], ["Au", "2h", 0.5, 0.5, 0.1], ["Au", "2h", 0.5, 0.5, 0.2997], ["Al", "1d", 0.5, 0.5, 0.5]], "relaxed_in": "r²SCAN", "before_relaxation": {"source": "a calculated one from the Alexandria database", "space_group": "P4/mmm", "cell": {"a": 3.124, "c": 20.253}, "sites": [["Zr", "1a", 0, 0, 0], ["Zr", "2g", 0, 0, 0.2002], ["Zr", "2g", 0, 0, 0.4009], ["Au", "2h", 0.5, 0.5, 0.1001], ["Au", "2h", 0.5, 0.5, 0.3001], ["Al", "1d", 0.5, 0.5, 0.5]]}}, "notes_on_the_results": {"notes": ["The magnetic order is undecided, since the lowest states are too close to rank with confidence. DFT often gives a metal weak moments that the real one lacks, so this one's may not be real.", "Its bands and formation energy have no values with spin–orbit coupling, since the further runs for that didn't find the crystal's magnetic state again. Those runs have no gap, with the coupling or without it."]}, "run_times": {"relaxation_and_ground_state": ["The learned potential PET-MAD, first guess at the structure, which DFT may not use (10 atoms): 13 s on 4 vCPUs (AMD EPYC).", "r²SCAN single point, 19 runs: from 5 s (10 atoms, 162 k-points, light settings) to 52 s (20 atoms, 81 k-points, spin-polarised, light settings) on 4 vCPUs (AMD EPYC), summing to 6.7 min.", "r²SCAN single point, 11 runs (spin-polarised): from 13 s (20 atoms, 98 k-points, light settings) to 41 s (20 atoms, 256 k-points) on 16 vCPUs (AMD EPYC), summing to 4.3 min.", "r²SCAN relaxation (10 atoms, 196 k-points, 6 steps): 27 s on 4 vCPUs (AMD EPYC).", "r²SCAN relaxation, 5 runs: from 17 s (10 atoms, 512 k-points, 6 steps) to 74 s (20 atoms, 256 k-points, spin-polarised, 5 steps) on 16 vCPUs (AMD EPYC), summing to 3.3 min.", "r²SCAN single point (20 atoms, 81 k-points, spin-polarised, light settings): 50 s on 4 vCPUs (AMD EPYC).", "r²SCAN single point with band energies (20 atoms, 256 k-points, bands at 91 k-points, spin-polarised): 55 s on 16 vCPUs (AMD EPYC).", "r²SCAN single point with density of states, 2 runs (20 atoms, 98 k-points, 784-point k-mesh for the density of states, spin-polarised): 49 to 58 s each on 16 vCPUs (AMD EPYC).", "r²SCAN+SOC single point with density of states (20 atoms, 98 k-points, 784-point k-mesh for the density of states): 2.6 min on 16 vCPUs (AMD EPYC).", "Together these used 4.0 vCPU-hours."]}}